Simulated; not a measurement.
{"formula": "Mg2RuO4", "space_group": "P4_122", "property": "effective masses", "method": {"name": "r²SCAN without spin–orbit coupling or phonons, as the bare bands' conductivity masses, averaged over each edge's carriers at 300 K", "program": "The DFT code and BoltzTraP2 26.3.1"}, "notes": ["A carrier's mass is the harmonic mean over directions.", "The distance to the next band is the least at one k-point, among the states within 0.1 eV of the edge.", "The moments are held in their order, which a real crystal may have lost at 300 K. Another order, even of nearly the same energy, can halve or double a heavy mass.", "Values are capped at 50 mₑ. A heavier mass is only rough, and the interpolation's noise can make it far too light.", "The remaining notes are on the crystal's structure and ground state.", "r²SCAN can choose the wrong magnetic order, or give one to a crystal that really has none."], "caution": "Some of these results are doubtful; see the notes after them.", "values": {"electron_mass_mₑ": 26, "electron_masses_by_direction_mₑ": {"in the ab plane": "over 50", "along c": 12}, "electron_density_of_states_mass_mₑ": 23, "effective_density_of_conduction_states_at_300_K_per_cm3": 2.7e+21, "distance_to_the_next_conduction_band_of_its_spin_eV": 0.0, "hole_mass_mₑ": 6.7, "hole_masses_by_direction_mₑ": {"in the ab plane": 18, "along c": 3.0}, "hole_density_of_states_mass_mₑ": 8.6, "effective_density_of_valence_states_at_300_K_per_cm3": 6.3e+20, "distance_to_the_next_valence_band_of_its_spin_eV": 0.0}, "structure": {"cell": {"a": 6.005, "c": 8.397}, "sites": [["Mg", "4a", 0, 0.2553, 0], ["Mg", "4c", 0.2376, 0.2376, 0.375], ["Ru", "4b", 0.5, 0.2622, 0], ["O", "8d", 0.0352, 0.2616, 0.7547], ["O", "8d", 0.2538, 0.4932, 0.993]], "relaxed_in": "r²SCAN", "starting_structure": "a calculated one from the Alexandria database"}, "ground_state": {"method": "r²SCAN", "program": "dft", "energy_above_hull_meV_per_atom": 35, "magnetic_order": "antiferromagnetic"}, "notes_on_the_results": {"notes": ["Electrons: 60 mₑ in the ab plane and 12.0 along c, with a harmonic mean of 25.8. Their density-of-states mass, with all bands and valleys, is 22.8 mₑ. Two bands of one spin meet at the edge.", "The gap of these bands, 0.55 eV, is well under HSE06's, 1.12, but HSE06 can overstate the gaps of such compounds, so either may be the nearer.", "The real crystal may be a metal, without these band edges.", "The magnetic cell is twice as large as the crystal's primitive cell. That folds the bands, so the next band can be the same one, brought from another wavevector.", "The remaining notes are on the crystal's structure and ground state.", "Without a U, the gap in r²SCAN of a compound with moments on an open d shell can be several times too narrow.", "The ground state leaves out spin–orbit coupling, which is strong on Ru, and can change or remove the moments, and with them the order and any gap."], "on_the_method": {"known_error": "We have no test on magnets or on bands as narrow as its electrons' and holes', whose masses depend strongly on the functional, and whose real carriers often hop as small polarons."}}, "run_times": {"this_property": ["r²SCAN single point with band energies, 8 runs (56 atoms, 90 k-points, spin-polarised): from 2.5 min (bands at 2 k-points) to 17 min (bands at 160 k-points) on 16 vCPUs, summing to 79 min.", "BoltzTraP2, band interpolation and Boltzmann transport (56 atoms, 22 bands, 297 irreducible k-points): 7 s on 4 vCPUs (AMD EPYC).", "Together these used 21 vCPU-hours."]}}